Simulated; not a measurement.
{"formula": "Ti4Co2AgIn4", "space_group": "P2/m", "property": "magnetic ground state among collinear orders", "method": {"name": "r²SCAN", "program": "dft", "known_error": "On metals of V to Ni other than oxides and halides in our tests, it told rightly whether a magnet has a net moment or is an antiferromagnet in 82 of 96, made strong magnets' net moments 14% too large on average, and gave moments to 13 of 22 that have no magnetic order. Its competing phases and elements may have used any of our builds. Put on one zero, their energies agreed within 0.13 meV per atom in nine of ten, but about one magnetic run in fifty ended in another state."}, "notes": ["The moments are spins alone, and a site's is that within a sphere whose radius is about 0.4 of its atom's shortest bond.", "A label such as Ti2 counts that element's sites, in the structure's order.", "r²SCAN puts the magnetic metals Cr, Fe and Co too low in energy beside many of their compounds, so one that has been made can seem unstable, most of all where that element is among its competing phases.", "Plain r²SCAN's moments in the antiferromagnetic metals that we tested were about right where the measured ones are large, but 1 to 2 μB too high where those are about 2 μB or less. Plain r²SCAN also gives moments, small or large, to many metals that have no magnetic order."], "caution": "Some of these results are doubtful; see the notes after them.", "structure": {"cell": {"a": 7.24, "b": 3.066, "c": 8.742, "beta": 93.89}, "sites": [["Ti", "2m", 0.3026, 0, 0.5611], ["Ti", "2m", 0.3232, 0, 0.1623], ["Co", "2n", 0.4261, 0.5, 0.366], ["Ag", "1b", 0, 0.5, 0], ["In", "2n", 0.0407, 0.5, 0.3281], ["In", "2n", 0.3346, 0.5, 0.8652]], "relaxed_in": "r²SCAN", "starting_structure": "a calculated one, made by putting other elements into a structure from the Materials Project or the Crystallography Open Database and relaxing it with the learned potential PET-OMat"}, "values": {"magnetic_order": "antiferromagnetic", "kind_of_order_is_decided_in_this_method": true, "net_moment_μB_per_formula_unit": 0.0, "site_moments_μB": {"Ti2": [0.27, -0.27], "Co": [0.93, -0.93]}, "list_of_orders": [{"order": "the ground state's order (spins opposed in all of the Co–Co pairs at 2.51 Å, all at 6.56 Å and all at 6.73 Å)", "energy_meV_per_magnetic_atom": -15.9}, {"order": "spins opposed in all of the Co–Co pairs at 2.51 Å, none at 6.56 Å and all at 6.73 Å", "energy_meV_per_magnetic_atom": -14.0}, {"order": "spins opposed in all of the Co–Co pairs at 2.51 Å, all at 6.56 Å and none at 6.73 Å", "energy_meV_per_magnetic_atom": -13.0}, {"order": "spins opposed in all of the Co–Co pairs at 2.51 Å, none at 6.56 Å and none at 6.73 Å", "energy_meV_per_magnetic_atom": -12.9}, {"order": "parallel spins", "energy_meV_per_magnetic_atom": 0}]}, "ground_state": {"method": "r²SCAN", "program": "dft", "energy_above_hull_meV_per_atom": 36}, "notes_on_the_results": {"notes": ["By their coarse meshes of k-points, the list's energies can be several meV off.", "Spins are opposed in all of the Co–Co pairs at 2.51 Å and in none at 3.07 Å. The spins form alternating (001) layers, 2.3 to 6.4 Å apart.", "This is the lowest state found from 17 collinear starts. The list's distances and energies, per Co, are from rougher runs with fewer k-points, on the structure relaxed from parallel spins. With the two compared states relaxed and with the full k-points, this state lies 18.3 meV per Co below parallel spins. The list leaves out further states, from −0.4 up."]}}